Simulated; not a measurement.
{"formula": "YGaCl4", "space_group": "C2/c", "property": "orbital make-up of the electronic states", "method": {"name": "r²SCAN+rVV10, with Löwdin's projections of the states", "program": "our DFT code", "known_error": "In our tests on 61 crystals, our DFT code and VASP agreed within 0.05 eV on a centre and 1 point on a share nine times in ten, but another choice of orbitals often changes a share by 10 to 60% of itself, and typically moves a centre by 0.1 eV, or by 0.3 for an early metal's d and 0.7 for a metal's p."}, "notes": ["Our DFT code projects the states on free atoms' orbitals, made orthogonal by Löwdin's method, and our own script averages over energy, so counts and shares are approximate.", "A shell's centre is the mean energy of the middle 80% of its filled states, over all its element's atoms, and its marks are the means around their 10% and 90% points. Its count includes its share of the bonds, so a formally empty shell has one too.", "Energies are from the valence-band top, and states are counted down to −17 eV. A shell may have gaps between its marks, so its centre is a mean and needn't be a level. Weight in a distant band can pull a mark far out, and the centre too.", "The shares of the highest filled and the lowest empty state are means over any states that are degenerate with them. Those within 0.3 eV can differ, since a flatter band nearby can outweigh that state.", "The rest of the states lies in shells that aren't named, such as most elements' outer s, or in no orbital, as between the atoms. Most metals' empty p shells aren't projected on, so their neighbours' counts and shares take in part of that weight.", "The d shell of Y is wide enough to take in part of the neighbours' states, so its weight in the filled states can be too high.", "The remaining notes are on the crystal's structure and ground state.", "The gap of a halide in r²SCAN+rVV10 is typically 25 to 35% too narrow, by our tests."], "values": {"filled_shells": {"Y 4d": {"electrons_per_atom": 1.6, "centre_eV": null, "lower_mark_eV": null, "upper_mark_eV": -1.9}, "Ga 4s": {"electrons_per_atom": 1.9, "centre_eV": -2.26, "lower_mark_eV": -4.7, "upper_mark_eV": -0.1}, "Ga 4p": {"electrons_per_atom": 0.8, "centre_eV": null, "lower_mark_eV": null, "upper_mark_eV": -0.4}, "Cl 3p": {"electrons_per_atom": 5.4, "centre_eV": -2.44, "lower_mark_eV": -3.8, "upper_mark_eV": -1.4}}, "shares_within_0.3_eV_of_the_valence_band_top_percent": {"Ga 4s": 47, "Cl 3p": 41, "Ga 4p": 9, "Y 4d": 2, "the rest": 1}, "shares_within_0.3_eV_of_the_conduction_band_bottom_percent": {"Y 4d": 75, "Ga 4p": 16, "Cl 3p": 4, "the rest": 5}, "shares_of_the_highest_filled_state_percent": {"Ga 4s": 49, "Cl 3p": 42, "Ga 4p": 8, "the rest": 1}, "shares_of_the_lowest_empty_state_percent": {"Y 4d": 78, "Ga 4p": 15, "Cl 3p": 3, "the rest": 4}}, "structure": {"cell": {"a": 15.795, "b": 6.425, "c": 7.034, "beta": 106.92}, "sites": [["Y", "4c", 0.25, 0.25, 0], ["Ga", "4e", 0, 0.2278, 0.25], ["Cl", "8f", 0.0944, 0.0924, 0.9613], ["Cl", "8f", 0.1893, 0.4144, 0.6394]], "relaxed_in": "r²SCAN+rVV10", "starting_structure": "a calculated one from the Alexandria database"}, "ground_state": {"method": "r²SCAN+rVV10", "program": "our DFT code", "energy_above_hull_meV_per_atom": 80, "magnetic_order": "none"}, "notes_on_the_results": {"notes": ["Part of Y 4d lies far down, among the s bands, which pull its lower mark down to −14.7 eV, and can pull its centre too, which comes out at −4.54 eV, so neither is given as a value.", "Part of Ga 4p lies far down, among the s bands, which pull its lower mark down to −14.6 eV, and can pull its centre too, which comes out at −4.46 eV, so neither is given as a value."]}, "run_times": {"this_property": ["Our DFT code, r²SCAN+rVV10 single point with density of states (12 atoms, 100 k-points, 900-point k-mesh for the density of states): 70 s on 16 vCPUs (Intel Xeon)."]}}